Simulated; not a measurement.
{"formula": "Sn2ClF3", "space_group": "P2_13", "property": "lattice thermal conductivity", "of": {"temperature_K": 300}, "method": {"name": "the phonons' Boltzmann equation with three-phonon, four-phonon and isotope scattering, and wave-like tunnelling between branches, on forces from r²SCAN", "program": "The DFT code, phono3py 4.13 and FourPhonon 1.3, with our own scripts for the force constants", "known_error": "In our tests near 300 K, some in PBEsol, crystals that were too anharmonic for this method or had imaginary modes came out at 0.3 to 4 times the measured value."}, "notes": ["An element's sites are numbered in the order in which the structure lists them.", "Wavevectors q are in the reciprocal axes of the conventional cell.", "The values leave out spin–orbit coupling.", "The remaining notes are on the crystal's structure and ground state.", "The gap of a halide in r²SCAN is typically 25 to 35% too narrow, by our tests."], "caution": "Some of these results are doubtful; see the notes after them.", "structure": {"cell": {"a": 7.828}, "sites": [["Sn", "4a", 0.0994, 0.0994, 0.0994], ["Sn", "4a", 0.4328, 0.4328, 0.4328], ["Cl", "4a", 0.7608, 0.7608, 0.7608], ["F", "12b", 0.1168, 0.1243, 0.3687]], "relaxed_in": "r²SCAN", "starting_structure": "a measured one from the Crystallography Open Database"}, "values": {"conductivity_W_per_m_K": null}, "ground_state": {"method": "r²SCAN", "program": "dft", "energy_above_hull_meV_per_atom": 0, "magnetic_order": "none"}, "notes_on_the_results": {"notes": ["The conductivity isn't settled, since at 300 K the calculated widths of its phonons are on average 12.3% of their frequencies, and we trust this perturbation theory only up to 8%. Without four-phonon scattering, whose calculated rates are unsure once they are so high, the mean width would be 8.2%. The fitted force constants give no imaginary phonon.", "The solution itself came to 0.43 W/(m K), as a mean over directions. That and the figures below may be far off, and count as no values. In our tests, crystals that were too anharmonic mostly came out at 0.4 to 0.9 times their measured conductivities, but CuI at 4 times. The force constants were fitted to the forces in 58 randomly displaced supercells, with Born charges found by perturbation theory with r²SCAN.", "The heat capacity is 1.90 MJ/(m³ K). In displacements as large as classical thermal motion's, the cubic forces are 23% of the harmonic ones. The strongest bonds set that figure, which says little of a loosely held atom. Over all the modes, most of which carry little heat, the phonons' widths are on average 12.3% of their frequencies, and would be 8.2% without four-phonon scattering. Four-phonon collisions make 33% of the scattering of those that carry the heat.", "Half of the heat is carried by phonons below 20 cm⁻¹, and nine tenths below 131, in a spectrum that reaches 458 and whose widest gap runs from 223 to 269. Half is carried by free paths of over 5.8 nm, in modes that hold 0.34% of the heat capacity. Half is carried by phonons that are faster than 1.2 km/s, and half by those that live longer than 4.0 ps. These medians follow whichever modes still carry the heat, so more scattering can raise them.", "By frequency, in steps of 25 cm⁻¹ from zero, the shares of the heat are 65, 16, 4, 3, 2, 2, 3, 0 and 1%, with 5% above 225. By branch, counted from the lowest at each wavevector, the first 6 carry 28, 23, 22, 1, 2 and 1%, and the other 66 together 23%.", "These are the 8 modes with the largest shares of the heat on this mesh of 343 wavevectors, each with its number of equivalent wavevectors, its frequency, speed and lifetime, and their joint share: branch 3 at q = (1/7, 0, 0), ×6, 15 cm⁻¹, 2.3 km/s, 10 ps, 10.8%; branch 3 at q = (1/7, 1/7, 0), ×12, 22 cm⁻¹, 2.2 km/s, 4.5 ps, 7.7%; branch 1 at q = (1/7, 0, 0), ×6, 8 cm⁻¹, 1.5 km/s, 18 ps, 7.6%; branch 2 at q = (1/7, 1/7, 0), ×12, 13 cm⁻¹, 1.4 km/s, 8.4 ps, 5.6%; branch 1 at q = (1/7, 1/7, 0), ×12, 10 cm⁻¹, 1.2 km/s, 11 ps, 5.5%; branch 2 at q = (1/7, 0, 0), ×6, 9 cm⁻¹, 1.4 km/s, 14 ps, 5.1%; branch 3 at q = (1/7, 1/7, 1/7), ×8, 28 cm⁻¹, 2.2 km/s, 3.3 ps, 3.2%; branch 1 at q = (1/7, 1/7, 1/7), ×8, 13 cm⁻¹, 1.3 km/s, 8.6 ps, 3.1%. The modes nearest Γ also stand for the longer waves that the mesh misses, so their shares, and those of the lowest frequencies, depend on the mesh. The four-phonon rates are sampled at random, so the lifetime and share of a mode that is scattered mostly that way can be far off.", "It would be 18% higher without four-phonon scattering, the same with one isotope of each element, and the same by relaxation times, which treat every collision as resisting the flow. Tunnelling between modes gives 68% of it, or 0.29 W/(m K), which is left out of the shares of the heat above. Our own correction for the longest sound waves, which phono3py's mesh samples poorly, gives 6% of the conductivity. In grains of 100 nm, whose walls scatter every phonon, it is 0.42 W/(m K), or 98% as much. That includes 0.29 W/(m K) of tunnelling, which was calculated again with the walls' scattering added to the modes' widths. Of the heat in those grains, tunnelling aside, half is carried below 22 cm⁻¹ and nine tenths below 139, and the lowest three branches carry 71%. Tunnelling isn't calculated again for the mean values without four-phonon scattering and with one isotope of each element, but is held at 0.29 W/(m K).", "By the fitted force constants, the lowest optical mode at Γ is 31 cm⁻¹, with 91% of its kinetic energy on Sn (46% on Sn2 and 45% on Sn1); and the lowest mode of the waves that double the cell, at X, is 26 cm⁻¹, moving the atoms mostly across the wavevector, with 82% of its kinetic energy on Sn (43% on Sn2 and 39% on Sn1) and 12% on F. Under 40 cm⁻¹ the fit can be off by tens of cm⁻¹, and can hide a weak instability. A mode can be low because its atoms are heavy, so these shares needn't show which atom is held most loosely.", "At 300 K its phonons are strongly damped. Heat then also shifts their frequencies, which is left out, and can change the value by a third or more.", "A separate calculation of its harmonic spectrum, by frozen waves, found no imaginary mode at its own wavevectors.", "The remaining notes are on the crystal's structure and ground state.", "The crystal's relaxation began in space group P2_12_12_1 with 24 atoms in the primitive cell, and ended within 0.03 Å of the higher symmetry of space group P2_13.", "Learned potentials relaxed some other structures of this formula and put them higher, and DFT didn't calculate them, so one may still be lower."]}, "run_times": {"this_property": ["Drawing of randomly displaced supercells: 2 s on 4 vCPUs (Intel Xeon).", "r²SCAN single point, 62 runs: from 9 s (72 atoms, 4 k-points) to 32 s (120 atoms, 4 k-points) on 16 vCPUs (AMD EPYC), summing to 17 min.", "r²SCAN DFPT permittivity and Born charges with their ground state (24 atoms, 3×3×3 k-mesh, further k-points of its own for the field's response): 25 s on 16 vCPUs (AMD EPYC).", "phono3py and FourPhonon, phonon Boltzmann transport with three-phonon scattering and randomly sampled four-phonon processes, after a fit of force constants to given forces (24 atoms, 343 three-phonon q-points): 3.2 min on 16 vCPUs (Intel Xeon).", "Together these used 5.5 vCPU-hours."]}}